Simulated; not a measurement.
{"material": "amorphous SiO₂/largely crystalline HfO₂ with an oxide layer of 75% Mo and 25% In", "family": "dipole layers between amorphous silica and largely crystalline hafnia", "design": {"dopant": "Mo", "codopant": "In", "share": 25}, "added_cations_1e14_per_cm2": {"In": 1.81, "Mo": 5.44}, "method": "Learned potentials made this structure. NEP89 quenched the two films, and PET-MAD relaxed them, and then, with every mass set to 25 u, melted the middle of the stack at 5000 K, held it at 3200 K for 4.5 ps, cooled it to 1400 K in 9 ps and then to 100 K, and relaxed it. r²SCAN at 500 eV (PAW, Γ point, dipole correction) then relaxed it for up to 12 steps, towards 0.12 eV/Å. Atoms tagged 0 stayed where the potentials put them, and those tagged 2 moved as one body. The undoped stacks' and crystalline oxides' values were calculated beforehand in the DFT code, with the same PAW files. A threshold shift is the vacuum step of a blank, which is the same stack with a layer of HfO₂, less this stack's.", "check_against_measurements": "This method missed its check: for six elements, differences between mean shifts were 0.32 V off, where 0.25 was allowed and predicting no change gives 0.44. That supports a large change's direction, and not its size. The other quantities are unchecked. No measured shift was compared for In. No measured shift was compared for Mo.", "limits": "There is no silicon channel, gate metal or fixed charge, and the layer was put at the interface by hand. The potentials have no explicit long-range electrostatics. PET-MAD's energies favour large dipoles more than r²SCAN's do, so it probably exaggerates differences between layers. The slab's free faces can set its gap. The melt's height is fixed by an assumed volume for each oxide, which the added thickness mostly repeats.", "note": "This is one small glass. Its step scatters from glass to glass by 0.6 to 1.2 V, depending on the layer, so only the mean of many is a prediction. A state's shares are as the DFT code divides it among the atoms, and another division would give other shares.", "zero_of_the_shifts": "The blank only adds HfO₂ to HfO₂, which should shift nothing, yet its vacuum step lies 0.26 ± 0.05 V from that of the stack with no layer, for an unknown cause. So the zero of these shifts is unsure by about that much, and those from the blank were mostly more negative than the measured ones.", "threshold_shift_of_all_cells_V": {"mean": -0.289, "standard_error": 0.073, "cells": 125, "mean_from_the_stack_with_no_layer": -0.028}, "r2SCAN": {"vacuum_step_hafnia_less_silica_eV": -1.488, "slab_gap_eV": 2.801, "highest_filled_state_shares": {"O": 0.95, "Si": 0.0, "Hf": 0.05, "Mo": 0.0, "In": 0.0}, "lowest_empty_state_shares": {"O": 0.37, "Si": 0.0, "Hf": 0.02, "Mo": 0.58, "In": 0.03}, "threshold_shift_V": 0.461, "largest_force_left_eV_per_angstrom": 0.11, "dopants": {"In": {"effective_coordination_number": 4.48, "oxygen_bond_angstrom": 2.095, "share_of_its_oxygens_on_Si": 0.56, "share_of_its_oxygens_on_Hf": 0.0}, "Mo": {"effective_coordination_number": 3.73, "oxygen_bond_angstrom": 1.767, "share_of_its_oxygens_on_Si": 0.09, "share_of_its_oxygens_on_Hf": 0.36}}, "Si_O_Si_bridges": 45, "oxygens_on_one_Si": 6, "O_O_bonds": 0}, "structure_from_the_learned_potentials": {"cell_angstrom": [10.5, 10.5, 30.0], "elements": "O Si O Si O O O O O O Si O Si O O O O Si O Si O O O Si O O Si O O O O Si Si Si O O Si O Si O O O O O O O Si Si Si O Si O Si Si O Si O O O O Si O Si Si O O O O O O Si O O Hf O O O O O O O Hf O O Hf O O Hf Hf Hf Hf O O O O O Hf O O O O O Hf O Hf Hf Hf O Hf O Hf Hf O O O Hf O Hf Hf O O O O Hf O O O O O O Hf O O Hf O O Hf O O Hf Hf O O O O O Mo Mo O Mo O Mo O O O O In In O O O O Mo O O Mo O O O O O O O", "tags": "10001100010110110101101110011001111100011100111000100111100001000000010011211212221112221112221121211221212112211211211221221222211222112112221111111111111111111111111111111", "positions_angstrom": [[1.239, 2.963, 10.195], [8.499, 0.38, 6.28], [6.005, 5.307, 7.872], [9.253, 5.872, 6.815], [6.982, 2.334, 11.903], [6.923, 3.812, 9.829], [2.183, 1.842, 8.06], [8.112, 10.235, 7.723], [0.698, 2.908, 6.14], [6.973, 8.743, 9.091], [9.8, 2.844, 6.987], [5.155, 3.476, 17.282], [0.962, 1.795, 9.154], [5.594, 0.103, 7.253], [2.661, 4.472, 11.607], [8.503, 0.398, 11.01], [1.512, 9.627, 7.729], [4.455, 10.258, 12.542], [10.091, 1.973, 8.324], [8.382, 7.844, 9.278], [4.336, 4.163, 9.545], [7.318, 10.379, 5.268], [6.379, 0.884, 9.647], [4.08, 4.884, 10.986], [5.987, 10.476, 12.06], [7.854, 5.862, 5.982], [1.434, 7.113, 5.966], [0.04, 9.844, 12.222], [2.788, 8.446, 9.693], [1.994, 0.681, 5.7], [9.397, 4.352, 7.353], [0.753, 7.023, 13.113], [9.888, 10.076, 10.776], [1.13, 3.936, 11.488], [9.705, 6.935, 12.595], [4.021, 8.787, 12.055], [5.011, 2.874, 6.065], [5.503, 6.865, 5.764], [4.252, 7.87, 5.772], [9.757, 2.709, 19.117], [1.744, 7.529, 11.928], [0.63, 0.509, 10.111], [9.069, 6.907, 8.078], [4.816, 9.271, 5.056], [9.584, 8.835, 9.798], [4.025, 6.49, 10.853], [6.826, 3.884, 11.472], [2.5, 8.381, 8.121], [2.096, 2.129, 6.456], [8.59, 2.023, 6.257], [3.13, 7.798, 11.149], [5.71, 4.23, 5.484], [5.738, 3.947, 8.748], [9.109, 5.855, 11.537], [8.018, 4.775, 12.092], [6.982, 0.89, 11.184], [8.249, 6.698, 10.438], [1.685, 7.072, 7.585], [0.053, 6.23, 5.847], [9.991, 10.393, 5.974], [1.025, 9.971, 6.199], [5.362, 4.455, 11.9], [6.66, 10.376, 8.435], [6.28, 5.552, 6.271], [3.852, 8.416, 7.239], [5.303, 1.534, 5.183], [3.381, 3.003, 6.031], [5.571, 2.79, 7.609], [1.128, 8.597, 5.371], [0.908, 2.926, 12.782], [5.718, 0.02, 5.63], [2.946, 6.941, 5.28], [0.876, 9.276, 17.265], [8.236, 9.211, 19.539], [6.449, 9.203, 23.124], [6.536, 1.21, 16.052], [2.734, 5.34, 19.145], [6.447, 3.956, 23.125], [9.953, 1.204, 16.536], [8.2, 3.63, 24.936], [8.199, 8.882, 24.937], [4.697, 5.071, 23.418], [2.961, 7.933, 18.954], [1.265, 5.318, 21.282], [9.931, 1.351, 20.792], [9.948, 9.204, 23.12], [1.206, 1.188, 24.883], [8.198, 10.319, 23.41], [1.223, 4.007, 19.625], [2.836, 1.303, 20.808], [8.144, 4.026, 19.733], [9.951, 1.23, 22.929], [4.7, 1.188, 24.883], [2.945, 3.958, 23.126], [5.122, 9.297, 17.332], [1.108, 2.53, 20.957], [4.7, 10.318, 23.411], [4.699, 0.327, 21.205], [1.196, 3.628, 24.944], [6.754, 8.952, 15.051], [8.01, 9.516, 17.431], [6.448, 6.481, 22.934], [2.948, 7.734, 24.515], [8.21, 5.304, 21.32], [2.948, 2.481, 24.51], [4.763, 4.383, 19.232], [9.949, 2.484, 24.511], [8.232, 7.805, 21.077], [1.136, 9.241, 19.395], [1.194, 8.881, 24.938], [1.198, 5.069, 23.418], [9.965, 6.676, 20.78], [6.629, 3.818, 14.943], [2.951, 1.234, 22.923], [9.953, 0.005, 19.327], [2.935, 6.727, 20.737], [4.694, 3.628, 24.939], [6.463, 6.754, 20.788], [4.717, 9.297, 19.422], [9.951, 3.953, 23.124], [8.191, 1.191, 24.881], [3.378, 2.956, 19.847], [1.204, 6.441, 24.887], [1.197, 10.32, 23.41], [8.198, 0.014, 21.242], [2.953, 6.484, 22.931], [2.947, 9.209, 23.128], [9.948, 6.48, 22.934], [8.2, 6.44, 24.889], [2.853, 5.03, 16.125], [6.557, 1.337, 20.828], [6.446, 1.231, 22.925], [4.7, 8.878, 24.937], [6.449, 7.732, 24.515], [6.2, 2.967, 19.751], [6.472, 8.124, 19.311], [9.949, 7.736, 24.513], [6.666, 5.374, 19.31], [4.618, 7.937, 20.974], [6.446, 2.483, 24.508], [8.2, 5.07, 23.416], [4.698, 6.438, 24.893], [1.156, 0.025, 21.244], [4.678, 5.347, 21.107], [8.267, 2.545, 21.118], [3.267, 2.666, 14.685], [6.591, 3.007, 16.41], [10.123, 2.761, 17.132], [9.896, 7.994, 19.21], [3.195, 0.926, 15.08], [2.901, 10.444, 19.349], [6.577, 9.828, 16.468], [3.351, 0.787, 16.749], [1.234, 7.844, 20.92], [8.107, 3.42, 17.407], [9.257, 7.594, 16.255], [1.34, 0.875, 12.459], [1.672, 4.016, 14.664], [1.576, 0.445, 14.578], [1.056, 6.503, 17.212], [3.357, 0.847, 12.098], [1.308, 3.04, 17.738], [3.12, 6.432, 17.181], [6.45, 0.116, 19.292], [1.2, 5.556, 13.527], [0.405, 7.885, 16.256], [10.428, 4.966, 11.088], [0.86, 7.984, 14.448], [4.478, 10.371, 14.218], [10.316, 3.798, 15.689], [3.222, 7.757, 16.123], [9.962, 5.144, 19.419], [4.728, 6.034, 17.852]]}, "structure_after_r2SCAN": {"cell_angstrom": [10.5, 10.5, 30.0], "elements": "O Si O Si O O O O O O Si O Si O O O O Si O Si O O O Si O O Si O O O O Si Si Si O O Si O Si O O O O O O O Si Si Si O Si O Si Si O Si O O O O Si O Si Si O O O O O O Si O O Hf O O O O O O O Hf O O Hf O O Hf Hf Hf Hf O O O O O Hf O O O O O Hf O Hf Hf Hf O Hf O Hf Hf O O O Hf O Hf Hf O O O O Hf O O O O O O Hf O O Hf O O Hf O O Hf Hf O O O O O Mo Mo O Mo O Mo O O O O In In O O O O Mo O O Mo O O O O O O O", "tags": "10001100010110110101101110011001111100011100111000100111100001000000010011211212221112221112221121211221212112211211211221221222211222112112221111111111111111111111111111111", "positions_angstrom": [[1.255, 2.981, 10.157], [8.499, 0.38, 6.28], [6.005, 5.307, 7.872], [9.253, 5.872, 6.815], [6.98, 2.312, 11.892], [6.929, 3.812, 9.823], [2.183, 1.842, 8.06], [8.112, 10.235, 7.723], [0.698, 2.908, 6.14], [6.982, 8.743, 9.1], [9.8, 2.844, 6.987], [5.308, 3.207, 17.192], [0.966, 1.794, 9.147], [5.594, 0.103, 7.253], [2.685, 4.428, 11.634], [8.539, 0.409, 11.001], [1.512, 9.627, 7.729], [4.519, 10.161, 12.52], [10.091, 1.973, 8.324], [8.391, 7.838, 9.282], [4.335, 4.117, 9.545], [7.318, 10.379, 5.268], [6.395, 0.889, 9.641], [4.09, 4.843, 10.98], [6.039, 10.409, 12.023], [7.854, 5.862, 5.982], [1.434, 7.113, 5.966], [0.068, 9.79, 12.194], [2.781, 8.434, 9.694], [1.994, 0.681, 5.7], [9.397, 4.352, 7.353], [0.805, 6.939, 13.108], [9.91, 10.068, 10.76], [1.153, 3.899, 11.479], [9.747, 6.886, 12.614], [4.064, 8.699, 12.029], [5.011, 2.874, 6.065], [5.503, 6.865, 5.764], [4.252, 7.87, 5.772], [9.882, 2.376, 19.076], [1.78, 7.414, 11.898], [0.648, 0.511, 10.108], [9.069, 6.907, 8.078], [4.816, 9.271, 5.056], [9.594, 8.839, 9.776], [4.036, 6.439, 10.785], [6.841, 3.865, 11.465], [2.5, 8.381, 8.121], [2.096, 2.129, 6.456], [8.59, 2.023, 6.257], [3.15, 7.739, 11.12], [5.71, 4.23, 5.484], [5.738, 3.947, 8.748], [9.13, 5.831, 11.546], [8.035, 4.751, 12.087], [7.009, 0.87, 11.17], [8.292, 6.693, 10.449], [1.685, 7.072, 7.585], [0.053, 6.23, 5.847], [9.991, 10.393, 5.974], [1.025, 9.971, 6.199], [5.38, 4.442, 11.89], [6.66, 10.376, 8.435], [6.28, 5.552, 6.271], [3.852, 8.416, 7.239], [5.303, 1.534, 5.183], [3.381, 3.003, 6.031], [5.571, 2.79, 7.609], [1.128, 8.597, 5.371], [0.954, 2.851, 12.746], [5.718, 0.02, 5.63], [2.946, 6.941, 5.28], [0.997, 9.022, 17.251], [8.325, 8.863, 19.482], [6.545, 8.847, 23.061], [6.664, 0.902, 16.01], [2.829, 4.994, 19.087], [6.542, 3.6, 23.062], [10.062, 0.9, 16.518], [8.295, 3.274, 24.873], [8.294, 8.526, 24.874], [4.792, 4.714, 23.356], [3.037, 7.579, 18.898], [1.366, 4.96, 21.226], [10.026, 1.01, 20.731], [10.043, 8.848, 23.058], [1.301, 0.832, 24.821], [8.293, 9.963, 23.348], [1.322, 3.657, 19.582], [2.938, 0.954, 20.745], [8.247, 3.678, 19.677], [10.046, 0.874, 22.867], [4.795, 0.832, 24.82], [3.041, 3.601, 23.063], [5.195, 8.981, 17.278], [1.216, 2.171, 20.904], [4.795, 9.962, 23.349], [4.798, -0.033, 21.144], [1.292, 3.272, 24.881], [6.809, 8.616, 15.002], [8.069, 9.155, 17.373], [6.544, 6.124, 22.871], [3.043, 7.378, 24.453], [8.306, 4.954, 21.255], [3.043, 2.125, 24.448], [4.86, 4.033, 19.16], [10.044, 2.128, 24.449], [8.319, 7.455, 21.013], [1.227, 8.906, 19.356], [1.289, 8.525, 24.875], [1.294, 4.713, 23.356], [10.057, 6.333, 20.718], [6.818, 3.498, 14.875], [3.046, 0.878, 22.861], [10.034, -0.336, 19.278], [3.026, 6.372, 20.682], [4.789, 3.272, 24.877], [6.55, 6.4, 20.72], [4.815, 8.958, 19.367], [10.047, 3.597, 23.062], [8.287, 0.835, 24.818], [3.479, 2.611, 19.794], [1.3, 6.085, 24.825], [1.292, 9.964, 23.348], [8.283, -0.332, 21.183], [3.048, 6.128, 22.868], [3.042, 8.852, 23.066], [10.043, 6.124, 22.871], [8.296, 6.084, 24.826], [2.957, 4.731, 16.113], [6.649, 0.989, 20.765], [6.542, 0.875, 22.862], [4.795, 8.522, 24.874], [6.545, 7.376, 24.453], [6.29, 2.624, 19.698], [6.558, 7.779, 19.26], [10.044, 7.38, 24.45], [6.765, 5.024, 19.245], [4.702, 7.588, 20.91], [6.542, 2.127, 24.446], [8.296, 4.714, 23.353], [4.794, 6.081, 24.83], [1.257, -0.327, 21.179], [4.776, 4.993, 21.04], [8.36, 2.196, 21.052], [3.368, 2.529, 14.588], [6.747, 2.702, 16.345], [10.243, 2.47, 17.071], [9.992, 7.656, 19.162], [3.296, 0.805, 15.034], [3.0, 10.102, 19.285], [6.649, 9.508, 16.409], [3.492, 0.67, 16.7], [1.33, 7.491, 20.871], [8.242, 3.119, 17.363], [9.423, 7.363, 16.136], [1.391, 0.793, 12.466], [1.748, 3.869, 14.606], [1.658, 0.337, 14.566], [1.16, 6.235, 17.168], [3.409, 0.753, 12.113], [1.421, 2.733, 17.685], [3.212, 6.144, 17.156], [6.545, -0.219, 19.228], [1.204, 5.472, 13.577], [0.571, 7.647, 16.204], [10.447, 4.932, 11.105], [0.996, 7.924, 14.405], [4.579, 10.229, 14.188], [10.418, 3.478, 15.61], [3.285, 7.462, 16.082], [10.068, 4.809, 19.361], [4.813, 5.758, 17.845]]}, "run_times": ["melt and quench of 2 cells with the learned potential PET-MAD, 64 runs (173 atoms): 3,303 to 6,552 s each on 4 vCPUs (AMD EPYC).", "r²SCAN relaxation, 128 runs (173 atoms): 122 to 1,024 s each on 16 vCPUs (AMD EPYC, Intel Xeon).", "HSE06 single point, 3 runs (173 atoms): 577 to 1,211 s each on 16 vCPUs (AMD EPYC, Intel Xeon)."]}